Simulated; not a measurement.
{"formula": "Ti3TaIr12", "space_group": "P4/mmm", "property": "optical response and colour of a metal", "method": {"name": "r²SCAN", "program": "dft", "known_error": "In our tests on 21 metals, its reflectance near 633 nm missed the measured one by 4 percentage points in the median, but by 19 to 28 in copper, TiN and AuAl₂, and in an earlier test by 38 in VN."}, "notes": ["The spectrum is that of independent particles, without local fields or spin–orbit coupling. The free electrons' damping isn't calculated, but taken as 0.1 eV. The transitions between bands are smeared by 0.1 eV, and their lifetimes, which would smooth peaks and dips, are left out.", "A reflectance is a flat surface's at normal incidence, and the colour is that of its mirror reflection in daylight. They and ε are means over polarisations. The film is free-standing and has that mean ε, and the sunlight is AM1.5G. The sphere is far smaller than the wavelength, and a value for a range is a mean over photon energy. The dip is the lowest clear local minimum from 390 to 750 nm, and its place is only rough.", "The lowest plasmon is taken as the first energy at which ε₁ rises through zero with an ε₂ under 2, or under 5 if that zero is sharp."], "values": {"unscreened_plasma_energy_of_free_electrons_eV": 5.52, "least_unscreened_plasma_energy_over_polarisations_eV": 5.27, "polarisation_of_plasmon_and_onset": "none, as they are those of the mean ε", "lowest_plasmon_eV": null, "interband_onset_eV": null, "reflectance_percent": {"450 nm": 64, "550 nm": 60, "633 nm": 57, "650 nm": 55}, "permittivity_at_633_nm": {"ε1": 29, "ε2": 32}, "dip_in_reflectance": {"wavelength_nm": 740, "reflectance_percent": 47}, "interband_ε2": {"0.5 eV": 36, "0.75 eV": 25, "1 eV": 27, "1.25 eV": 42, "1.5 eV": 22, "2 eV": 36, "3 eV": 38, "5 eV": 10}, "colour_CIELAB": {"L*": 82, "a*": 0, "b*": -4, "C*": 4}, "sunlight_absorbed_by_an_opaque_piece_percent": 39, "daylight_through_a_10_nm_film_percent": 9, "width_of_hyperbolic_range_eV": 0.0, "absorption_of_a_small_sphere_in_water_um2_per_um3": {"400 to 700 nm": 5.5, "700 to 1350 nm": 4.3}, "mean_interband_ε2_from_800_to_2500_nm": 30}, "structure": {"cell": {"a": 3.865, "c": 15.442}, "sites": [["Ti", "1a", 0, 0, 0], ["Ti", "2g", 0, 0, 0.2472], ["Ta", "1b", 0, 0, 0.5], ["Ir", "1c", 0.5, 0.5, 0], ["Ir", "1d", 0.5, 0.5, 0.5], ["Ir", "2h", 0.5, 0.5, 0.2492], ["Ir", "4i", 0, 0.5, 0.1244], ["Ir", "4i", 0, 0.5, 0.3738]], "relaxed_in": "r²SCAN", "starting_structure": "a guess, made by putting other elements into another crystal's structure, and relaxing or resizing it with learned potentials"}, "ground_state": {"method": "r²SCAN", "program": "dft", "energy_above_hull_meV_per_atom": 0, "magnetic_order": "none"}, "notes_on_the_results": {"notes": ["The free electrons' plasma energy is 5.52 eV (5.6 across c and 5.3 along c). The mean ε₁ first rises through zero at 0.93 eV, but with an ε₂ of 29 that is too damped to count as a plasmon. The mean ε has no plasmon up to 24 eV.", "Up to 8 eV, the mean ε₂ of the transitions between bands has local peaks of 45 at 1.2 eV and 45 at 2.6 eV. It is already over 1 at 0.3 eV, the lowest energy that is looked at, so no onset is given.", "Between 0.5 and 5 eV, a small sphere of it in water absorbs with its most prominent peak at 1.55 eV, where its cross-section for each volume is 6.8 μm² per μm³ and ε is 5.2 + 21i. By 5 eV that cross-section has risen further, to 39. The sphere's plasmon needs ε₁ near −3.5 and a small ε₂."]}, "run_times": {"this_property": ["r²SCAN single point with independent-particle optics (16 atoms, 256 k-points, 128-point k-mesh for the optics, 281 bands, k·p interpolation between the k-points): 3.0 min on 4 vCPUs (AMD EPYC)."]}}